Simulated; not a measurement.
{"formula": "Sn4As3Se", "space_group": "Cmmm", "property": "electric field gradients and quadrupole couplings", "method": {"name": "r²SCAN+rVV10", "program": "dft", "known_error": "In our tests on 74 crystals, 83 quadrupole couplings of various elements lay typically 10% from the measured ones, and within 25% four times in five, though small ones can be far off."}, "notes": ["Spin–orbit coupling is left out, which can move the gradients at and beside Sn. In our tests it moved some heavy elements' by next to nothing, and Bi's in Bi₂Se₃ by over half."], "caution": "Some of these results are doubtful; see the notes after them.", "values": {"sites": null}, "structure": {"cell": {"a": 8.165, "b": 11.618, "c": 4.072}, "sites": [["Sn", "4g", 0.2585, 0, 0], ["Sn", "4j", 0, 0.2555, 0.5], ["As", "2c", 0.5, 0, 0.5], ["As", "4e", 0.25, 0.25, 0], ["Se", "2d", 0, 0, 0.5]], "relaxed_in": "r²SCAN+rVV10", "starting_structure": "a calculated one from the Alexandria database"}, "ground_state": {"method": "r²SCAN+rVV10", "program": "dft", "energy_above_hull_meV_per_atom": 35, "magnetic_order": "none"}, "notes_on_the_results": {"notes": ["The gradients are for atoms at rest. Vzz is the tensor's principal value of largest size, in 10²¹ V/m², and η its asymmetry. C_Q is the size of eQVzz/h, for ⁷⁵As, which has spin 3/2 and Q = +311 mb (Stone, IAEA, INDC(NDS)-0833, 2021). A site's number counts its element's sites in the structure's order. None is given as a value, since a gradient at As didn't settle.", "At As1, Vzz = −1.66 along b (towards a neighbouring Sn) and η = 0.52, so ⁷⁵As has C_Q = 12.5 MHz and its NQR line at 6.50 MHz. A coarser mesh of k-points changes it by 11%.", "The gradient at As2 didn't settle, since its Vzz of about −0.47 changes by 0.48 on a coarser mesh of k-points.", "By Löwdin's projections, As1's p orbital along the axis of Vzz holds 1.24 electrons, and the two across it 1.22 each on average. These counts move charge from anions to cations, so they compare only between sites with like neighbours, and to about 0.03 electron. In our tests an imbalance of under 0.2 electron followed the gradient poorly.", "Vzz at other sites: Sn1 −4.98, Sn2 +6.35, Se −3.11.", "At another element's site that isn't called unsure, a coarser mesh of k-points may change the gradient by up to a quarter, or by 0.04 × 10²¹ V/m² where it is small."]}, "run_times": {"this_property": ["r²SCAN+rVV10 single point with electric field gradients, 2 runs (8 atoms): 13 s (960 k-points) and 30 s (2,000 k-points) on 16 vCPUs (Intel Xeon).", "r²SCAN+rVV10 single point (8 atoms, 432 k-points): 62 s on 4 vCPUs (Intel Xeon).", "Together these used 16 vCPU-minutes."]}}